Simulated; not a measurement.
{"fragment": "Sc(MeCp)3", "formula": "ScC18H21", "covered_by": "(MeCp)*, 4 in the cell, or 2.0 a nm²", "abbreviations": {"MeCp": "methylcyclopentadienyl, C6H7"}, "face": "Al₃Sc(111)", "about": "Part of a network of reactions for the thermal atomic layer deposition of Al3Sc on itself. The slab was cut from the crystal at rev-vdW-DF2's lattice (a = 4.094 Å), and is 7.3 Å thick, with its lowest 50% of atoms held and Al and Sc outermost. In rev-vdW-DF2 it had the lowest surface energy of 9 endings of 5 low-index faces that aren't polar, each in its smallest cell, at chemical potentials midway between those of the film's equilibria with its two neighbouring solids. In rev-vdW-DF2's tests of this slab with Cl, CO and an adatom, a finer k-mesh than the energies' moved an energy of adsorption by up to 0.03 eV (2.3%), a wider cell (where the site was the same) by 0.04 eV (2.8%), and more held layers by 0.11 eV (7.6%), where the percentages are of those energies' mean size.", "method": "Plane-wave PAW DFT in our DFT code. rev-vdW-DF2 made the structures and vibrations, from starts that learned potentials proposed, and r²SCAN+rVV10, optB88-vdW and RPBE are single points on those structures. optB88-vdW is close kin to rev-vdW-DF2, so their agreement shows little. RPBE has no dispersion, so it binds large fragments too weakly, to the slab and to each other. A star marks what is adsorbed. Energies are electronic, with no zero-point energy unless they say so. PET-MAD ran with D3 dispersion. The slab is Al84Sc28, with its lowest 56 atoms held, in a cell of 2.03 nm² by 30 Å, with a dipole correction. Its k-mesh is 2×2 shifted for structures and 2×2 shifted for energies, which are extrapolated from a Gaussian smearing of 0.2 eV. Each energy had a search for lower electronic states. rev-vdW-DF2's also tested for a magnet, and the other methods have spin only where it found one. In a bond or a structure the slab's atoms are marked (s) and the layer's (l), and z is from the slab's highest atom under the layer alone. Atoms count as bonded within 1.22 times the sum of their covalent radii plus 0.1 Å, and hollows of different stacking aren't told apart. Wavenumbers are with the slab held still, so by the reduced mass the stretch of a bond to one of its atoms is too low, by up to about half where that atom is much the lighter. The layer is held still too, so the stretch of a heavy atom's bond to one of its light atoms can be several times too low. The layer's copies are spectators, and whatever the equation names is added to them. Every structure has that same count, which stay whole on the slab but are arranged anew, and its energy is taken against the layer alone, as its own search arranged it, which needn't be the lowest way. What is added can squeeze the spectators into the rest of a small cell, which can cost more than on a wide face at this coverage. Only a metal atom that is added, bare or in a complex, may bond to spectators, and not if one of its ligands is their like. Any other bond to one counts as another species, and so as another step. Whether such a layer would form, or last at a process's temperature, isn't tested here.", "the_layer_alone_in_rev-vdW-DF2": {"copies_by_their_bonds": {"C to 1 Sc (×5)": 4}}, "known_errors": ["Against 9 binding energies of H, O and small molecules on Ru, Rh and Ir, derived from measurements, the mean absolute error was 0.33 eV (29% of the mean size) in rev-vdW-DF2, 0.49 (43%) in r²SCAN+rVV10, 0.33 (29%) in optB88-vdW and 0.29 (25%) in RPBE. In rev-vdW-DF2, all of them were too strong. RPBE's error is mostly that of NH₃ and two alkanes, which it binds too weakly or not at all. In rev-vdW-DF2, 7 differences between them of over 0.2 eV (0.61 on average) were 25% off, and 100% had the right sign. So rev-vdW-DF2 missed our pass mark (0.2 eV and 25%, with differences under 50% off and 85% right in sign). Trends between faces are barely tested. No measured case had a halogen, a precursor or a large ligand, or was on Mo or a compound.", "In all 26 whole reactions that were checked against tabulated enthalpies (of metal halides, carbonyls and RuO₄), all four methods put the way from the gaseous precursor to the film too far uphill, by a mean 1.6 to 1.9 eV a molecule (47% to 57% of the mean size). Their spread doesn't show this error, and how it's shared among the steps is unknown.", "That check is of clean faces. Among spectators only two values were checked, water's binding among O on Ru and CO's barrier to burning among O on Rh (with 0.44 of a layer, against the measured 0.5), and the mean absolute error was 0.18 eV (20% of the mean size) in rev-vdW-DF2, 0.33 (37%) in r²SCAN+rVV10, 0.18 (21%) in optB88-vdW and 0.27 (30%) in RPBE. These are too few for a pass.", "A lower arrangement may exist. A fragment that is no step's reactant has seldom had such a start.", "Of 161 random states and tops on covered faces, a search twice as long from another seed found one lower by over 0.1 eV for 29 (18%), by 1.12 eV at most, and only a higher one for 25. It found one for 1 of the 2 that had none.", "In 14 random cases with no spin in the narrower cells, VASP's r²SCAN+rVV10 gave the saddles' heights over their two ends within 0.008 eV of this program's on average (1.0% of their mean size), and 0.04 eV at worst."], "search": "The learned potential PET-MAD relaxed 112 starts, and then 96 changes to the lowest. The starts brought the free molecule down onto the layer or into a hole in it, or took its poses from the clean face, so a lower form may lie behind a barrier. Another learned potential relaxed the lowest again. DFT relaxed 5 of the proposed structures.", "reaction": "Sc(MeCp)3(g) → Sc(MeCp)3*", "its_energy_eV": {"covered": {"rev-vdW-DF2": -1.03, "r²SCAN+rVV10": -1.05, "optB88-vdW": -1.34, "RPBE": 1.08, "range": "2.42 eV, 215% of their mean size (0.31 eV without RPBE)", "signs": "differ, but only by RPBE's"}, "clean": {"rev-vdW-DF2": -1.63, "r²SCAN+rVV10": -1.64, "optB88-vdW": -1.71, "RPBE": -0.14}}, "rise_from_the_clean_face_eV": {"rev-vdW-DF2": 0.6, "r²SCAN+rVV10": 0.59, "optB88-vdW": 0.37, "RPBE": 1.22, "range": "0.85 eV, 122% of their mean size (0.23 eV without RPBE)", "signs": "agree"}, "in_rev-vdW-DF2": {"bonded": "C to 1 Sc (×5)", "bonded_on_the_clean_face": "C to 1 Sc (×5)", "bonds_to_the_slab_Å": {"C32–Sc(s)": [2.68], "C33–Sc(s)": [2.58], "C35–Sc(s)": [2.48], "C37–Sc(s)": [2.48], "C39–Sc(s)": [2.58]}, "own_bonds_Å": {"Sc1–C6": 2.48, "C2–C6": 1.5, "Sc1–C7": 2.47, "C6–C7": 1.42, "Sc1–C9": 2.46, "C7–C9": 1.42, "Sc1–C11": 2.44, "C9–C11": 1.42, "Sc1–C13": 2.46, "C6–C13": 1.42, "C11–C13": 1.42, "Sc1–C19": 2.51, "C15–C19": 1.5, "Sc1–C20": 2.5, "C19–C20": 1.42, "Sc1–C22": 2.46, "C20–C22": 1.42, "Sc1–C24": 2.44, "C22–C24": 1.42, "Sc1–C26": 2.45, "C19–C26": 1.42, "C24–C26": 1.42, "C28–C32": 1.5, "C32–C33": 1.42, "C33–C35": 1.41, "Sc1–C37": 2.48, "C35–C37": 1.43, "Sc1–C39": 2.6, "C32–C39": 1.43, "C37–C39": 1.45}, "bader_charge_e": -0.17, "bader_charges_e": {"Sc1": 1.67, "C2": 0.04, "C6": -0.13, "C7": -0.15, "C9": -0.15, "C11": -0.17, "C13": -0.14, "C15": 0.02, "C19": -0.12, "C20": -0.16, "C22": -0.17, "C24": -0.15, "C26": -0.16, "C28": 0.02, "C32": -0.09, "C33": -0.14, "C35": -0.16, "C37": -0.33, "C39": -0.28}, "work_function_eV": {"the_layer_alone": 3.78, "with_it": 3.09}, "wavenumbers_cm-1": "28 35 52 59 69 79 84 89 95 105 127 130 137 152 157 172 194 206 231 243 255 277 323 327 333 339 344 351 369 404 581 592 600 605 608 611 617 624 630 663 683 740 769 773 777 785 824 835 836 841 842 843 871 873 923 926 930 963 964 971 994 1011 1012 1018 1024 1026 1029 1039 1049 1053 1057 1061 1202 1220 1224 1227 1236 1236 1330 1339 1347 1350 1359 1367 1369 1377 1379 1384 1392 1399 1426 1432 1434 1449 1449 1453 1467 1481 1484 2910 2922 2933 2973 2975 2984 2991 3009 3015 3068 3079 3117 3121 3124 3136 3137 3139 3142 3152 3154 3199", "to_the_nearest_spectators_Å": ["H36–H(l) 1.83", "H40–H(l) 1.88", "H34–H(l) 2.18"], "structure_Å": "Sc1 0.00 0.00 5.07; C2 1.15 2.23 7.52; H3 1.36 2.96 6.72; H4 1.87 2.42 8.33; H5 0.15 2.43 7.91; C6 1.28 0.82 7.02; C7 2.23 0.34 6.08; H8 2.97 0.95 5.57; C9 2.05 -1.06 5.92; H10 2.64 -1.71 5.28; C11 0.98 -1.46 6.77; H12 0.60 -2.47 6.88; C13 0.52 -0.30 7.45; H14 -0.29 -0.27 8.18; C15 -2.44 -2.32 3.92; H16 -2.30 -2.29 2.83; H17 -3.46 -2.69 4.10; H18 -1.75 -3.07 4.34; C19 -2.25 -0.97 4.54; C20 -2.16 0.26 3.83; H21 -2.18 0.35 2.75; C22 -2.06 1.32 4.78; H23 -2.00 2.38 4.55; C24 -2.09 0.74 6.07; H25 -2.05 1.29 7.01; C26 -2.20 -0.67 5.92; H27 -2.26 -1.40 6.73; C28 2.80 2.94 3.48; H29 3.80 2.88 3.92; H30 2.13 3.39 4.23; H31 2.85 3.64 2.63; C32 2.30 1.58 3.08; C33 3.09 0.42 2.91; H34 4.17 0.39 3.01; C35 2.24 -0.70 2.74; H36 2.55 -1.73 2.69; C37 0.89 -0.24 2.76; H38 0.01 -0.81 2.44; C39 0.93 1.19 2.96; H40 0.10 1.88 2.92; Sc(s) 1.88 0.57 0.64; H(l) 2.51 -3.44 2.02; H(l) -1.53 2.24 2.05; H(l) 6.20 0.35 2.20"}, "doubts": ["Some of these results are doubtful; see the notes after them."], "notes_on_the_results": {"doubts": ["Sc(MeCp)3*, with the layer, moves an atom of the slab by about 1.24 Å, so it doesn't simply lie on the face as that was cut."]}, "run_times": ["a search for a fragment's layers with the learned potential PET-MAD (229 atoms): 9,139 s on 16 vCPUs (AMD EPYC).", "anneals by molecular dynamics, and relaxations with a learned potential, and not DFT (164 atoms): 35 s on one shared H100.", "relaxations with a learned potential, and not DFT, 2 runs (164 to 204 atoms): 1 to 2 s each on one shared H100.", "rev-vdW-DF2 relaxation of a slab in our DFT code, 10 runs (164 to 204 atoms): 217 to 2,119 s each on 16 vCPUs (AMD EPYC, Intel Xeon).", "rev-vdW-DF2 single point on a slab in our DFT code, with a search for lower electronic states, 4 runs (164 to 204 atoms): 64 to 250 s each on 16 vCPUs (AMD EPYC, Intel Xeon).", "a search for a fragment's poses with the learned potential PET-MAD (152 atoms): 3,182 s on 16 vCPUs (AMD EPYC).", "a search for a fragment's poses among spectators with the learned potential PET-MAD (204 atoms): 2,049 s on 16 vCPUs (AMD EPYC).", "r²SCAN+rVV10 single point on a slab in our DFT code, with a search for lower electronic states, 2 runs (164 to 204 atoms): 145 to 158 s each on 16 vCPUs (AMD EPYC).", "optB88-vdW single point on a slab in our DFT code, with a search for lower electronic states, 2 runs (164 to 204 atoms): 65 to 119 s each on 16 vCPUs (AMD EPYC, Intel Xeon).", "RPBE single point on a slab in our DFT code, with a search for lower electronic states, 2 runs (164 to 204 atoms): 77 to 159 s each on 16 vCPUs (Intel Xeon).", "rev-vdW-DF2 force constants of an adsorbate by finite differences in our DFT code, 7 runs (204 atoms): 920 to 2,737 s each on 16 vCPUs (AMD EPYC, Intel Xeon)."]}